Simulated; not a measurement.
{"formula": "La2Ti2SiO9", "space_group": "C2/m", "property": "point defect", "of": {"defect": "Ti on Si's site"}, "method": {"name": "DD-RSH-CAM supercell at one k-point, with the atoms held where r²SCAN left them after a search in PBEsol, and corrected for its size", "program": "VASP 6.6.1, with our DFT code for the band gap and the permittivities, and pydefect 0.10.1 for the correction"}, "notes": ["Charges from +4 to −2 were calculated, in a supercell of 84 atoms whose images lie 9.6 Å apart. There, at one mean-value k-point, away from Γ, VASP relaxed 22 defect structures with PBEsol, and then, with r²SCAN, the best at each charge that the defect held. A relaxation stops, often at its first step in the second functional, once it is predicted to gain under 4 meV more in the first or 8 meV in the second, and that gain is counted. One that runs out of steps may have up to 50 meV left. The size correction (after Kumagai and Oba) uses a static permittivity of 26 to 40 by axis.", "VASP then ran DD-RSH-CAM on five of the defect's structures and on the perfect cell, with the atoms held. Those are the states that were stable in r²SCAN or might become so, with any other spin that lay lowest in PBEsol but that neither of the two could hold, and the hybrid hasn't tested any other charge. The valence-band top is the perfect cell's highest level, moved by r²SCAN's step from its k-point to the true top, and the gap of 5.5 eV is DD-RSH-CAM's by our DFT code. DD-RSH-CAM's share of exact exchange falls from 100% at short range to 22% at long range, which is the inverse of the crystal's electronic permittivity, and is half way between at 0.3 Å. Where a band edge is made of d levels whose shell isn't full, DD-RSH-CAM's gap can be far too wide: by 1 to 3 eV in the monoxides from MnO to NiO (Liu et al., 2020, J. Phys.: Condens. Matter 32, 015502). In our tests it is 0.7 eV too wide in TiO₂, whose shell is empty, and in LiCoO₂, whose cobalt has no moment, it is 6.5 eV where HSE06 gives 4.2.", "Where Ti has a partly filled d or f shell, its levels are less sure, since its structures and spins come from semilocal functionals, and a hybrid too can misplace such a shell.", "Each charge's spin was chosen at a k-point that splits degenerate levels, and in PBEsol unless another came close there, so a higher one may be the true one. An electron that might trap itself beside it wasn't sought. Only the nearest neighbours are listed, so longer bonds may be left out.", "The remaining notes are on the crystal's structure and ground state.", "In a wide-gap oxide of Ti, V, Nb, Ta, Mo or W, the gap in r²SCAN is typically 0 to 15% below the measured edge of absorption, by our tests."], "caution": "Some of these results are doubtful; see the notes after them.", "structure": {"cell": {"a": 17.025, "b": 5.744, "c": 7.66, "beta": 111.09}, "sites": [["La", "4i", 0.1057, 0, 0.6947], ["La", "4i", 0.2114, 0, 0.3042], ["Ti", "4g", 0, 0.2412, 0], ["Ti", "4i", 0.4187, 0, 0.5523], ["Si", "4i", 0.3382, 0, 0.0208], ["O", "4h", 0, 0.2783, 0.5], ["O", "4i", 0.0242, 0, 0.1779], ["O", "4i", 0.2451, 0, 0.8695], ["O", "4i", 0.3463, 0, 0.2368], ["O", "4i", 0.4726, 0, 0.814], ["O", "8j", 0.1169, 0.2576, 0.0126], ["O", "8j", 0.1605, 0.2604, 0.4819]], "relaxed_in": "r²SCAN", "starting_structure": "a measured one from the Crystallography Open Database"}, "values": {"host_band_gap_eV": 5.54, "stable_charges": null, "transition_levels": [{"charges": "+4/+1", "above_valence_band_eV": null, "below_conduction_band_eV": null}, {"charges": "+1/0", "above_valence_band_eV": null, "below_conduction_band_eV": null}]}, "ground_state": {"method": "r²SCAN", "program": "our DFT code", "energy_above_hull_meV_per_atom": 0, "magnetic_order": "none"}, "notes_on_the_results": {"notes": ["The study in r²SCAN has these doubts. A hole traps itself beside it by 0.87 eV, and in the perfect crystal by 0.75 eV, so the defect hardly binds it, and the energy and levels at a charge of +1 aren't counted. The hybrid ran only on its structures, so a level beside a charge of +1 isn't settled here either.", "As the Fermi level rises through the gap, the defect's charge seems to go from +4 to +1, then 0. (+4/+1) isn't settled, and came out 1.03 eV above the valence-band top and 4.51 eV below the conduction-band bottom. It takes more than one electron at once (negative U), and there the charge +3 lies 0.48 eV higher and +2 lies 0.59 eV higher. (+1/0) isn't settled, and came out 1.83 eV above the valence-band top and 3.71 eV below the conduction-band bottom. No negative state was found to be stable in the gap.", "Counting from the valence-band top, the study from r²SCAN's energies, in HSE06's gap of 4.3 eV, has (+4/+1) unsettled at 0.29 eV; (+1/0) at 0.87 eV. That puts (+1/0) 3.38 eV below HSE06's conduction-band bottom. That study's energy at a charge of +1 isn't plain r²SCAN's, whose self-interaction tends to spread a carrier. The trapped hole's energy is taken from its orbital, as calculated in the same structure without that carrier. Not all of that study's levels are settled.", "At a charge of 0, it has 4 O at 1.75 to 1.85 Å, where Si had 4 O at 1.59 to 1.65 Å. At a charge of +1, with one unpaired electron and 78% of the atoms' spin on one O, it has 4 O at 1.73 to 1.84 Å, where Si had 4 O at 1.59 to 1.65 Å. At a charge of +4, with two unpaired electrons and 89% of the atoms' spin on four O, it has 6 O at 1.80 to 2.19 Å, where Si had 4 O at 1.59 to 1.65 Å, and lies 0.8 Å off the site, and one O atom has moved 1.0 Å off its site, and two O have formed a bond of 1.35 Å.", "At a charge of +3, DD-RSH-CAM leaves a force of 2.5 eV/Å, net of any in the perfect cell, on an atom of a localised state that misses being stable by 0.48 eV, so that state might gain up to some tenths of an eV by relaxing. With self-interaction taken out, the study in r²SCAN traps a hole 0.87 eV from the valence-band top, at a charge of +1. Methods can differ by half an eV or more on such a carrier, even on one structure."], "on_the_method": {"known_error": "This sort of defect wasn't checked systematically, but donors' levels deeper than 0.1 eV were 0.4 eV from measured ones on average, and anion vacancies' 0.2 eV."}}, "run_times": {"this_property": ["Our DFT code, r²SCAN DFPT permittivity and Born charges with their ground state (28 atoms, 36 k-points, further k-points of its own for the field's response): 30 s on 16 vCPUs (AMD EPYC).", "Our DFT code, RPA@r²SCAN dielectric matrix at one q-point with its ground state (28 atoms, 3 k-points, 1,458 empty bands, 150 eV screening cutoff): 51 s on 16 vCPUs (AMD EPYC).", "Our DFT code, DD-RSH-CAM single point (28 atoms, 16 k-points): 93 s on 16 vCPUs (AMD EPYC).", "Our DFT code, DD-RSH-CAM's screened stand-in single point with band energies (28 atoms, 16 k-points, bands at 2 k-points): 2.3 min on 16 vCPUs (AMD EPYC).", "Our DFT code, r²SCAN single point (28 atoms, 36 k-points): 7 s on 16 vCPUs (AMD EPYC).", "Our DFT code, HSE06 single point with band energies (28 atoms, 16 k-points, bands at 2 k-points): 2.2 min on 16 vCPUs (AMD EPYC).", "Our DFT code, r²SCAN single point with band energies (28 atoms, 60 k-points, bands at 4 k-points): 20 s on 4 vCPUs (AMD EPYC 9R45).", "Our DFT code, r²SCAN DFPT Γ-point phonons, permittivity and Born charges with their ground state (28 atoms, 36 k-points, further k-points of its own for the field's response): 93 s on 16 vCPUs (AMD EPYC).", "pydefect, finite-size charge corrections, 32 runs: 2 to 5 s each on 4 vCPUs, summing to 81 s.", "Its runs, timed or not, include those on the perfect crystal, and the semilocal search for the defect's structures."]}}